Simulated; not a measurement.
{"reaction": "GaH2(iPr) → GaH + C3H8", "what": "Reductive elimination of H–iPr from dihydrido(isopropyl)gallium, in the gas", "ligands": {"iPr": "isopropyl"}, "about": "Each species is calculated as one uncharged molecule in vacuum, in its lowest form found, whatever its form in a real solid, liquid or vapour. Molecules are chosen to fill series, and some have never been made.", "series": ["Reductive elimination of H–iPr from MH2(iPr), in the gas", "Reductive elimination of H–X from GaH2X, in the gas"], "method": {"program": "The DFT code, in Gaussian basis sets, with all electrons and scalar relativity (X2C).", "structures": "Shapes, conformers and spins were searched with the learned potential OrbMol-v2. The lowest few of each spin were then relaxed in PBE0-D3(BJ), which also gave the harmonic vibrations. That used x2c-TZVPPall on C and H, and the energies' basis on other atoms.", "energies": "Single points on those structures, each with a search for lower electronic states, in x2c-TZVPPall (quadruple zeta from K on) with added diffuse functions, and with no counterpoise correction. Open shells are unrestricted, and so is a singlet where that lowers it. Each species has the spin that is lowest in ωB97M-V, which is the main method. ωB97M(2) is a double hybrid.", "CCSD(T)": "On restricted Hartree–Fock orbitals, in x2c-TZVPPall, plus MP2's change on going to x2c-QZVPPall with added diffuse functions. Hf to Hg instead have cc-pwCVTZ-PP and cc-pwCVQZ-PP, with core potentials. The valence is correlated, with any shells just under it, and the rest is frozen. It isn't extrapolated to a complete basis.", "thermal_terms": "An ideal gas at 1 bar, of rigid rotors with PBE0-D3(BJ)'s unscaled harmonic vibrations. The entropy of modes under about 100 cm⁻¹ is damped by Grimme's formula. Only one conformer counts, so entropies and free energies of floppy molecules are rough. All the methods share these terms, and the spin–orbit shift.", "charges_and_bond_orders": "Intrinsic charges and spin populations come from the DFT code's own form of intrinsic atomic orbitals, and bond orders are Wiberg–Mayer indices in similar orbitals.", "spin_orbit_coupling": "Only degenerate radicals' first-order lowering is counted, from their PBE0 orbitals, or for a free atom from the DFT code's built-in PBE atom."}, "check_against_measurements": "This reaction counts as unchecked, as the check had too few cases like it. On 16 measured enthalpies of reductive elimination (of H2, CH4, SiH4 or a halogen, mostly from groups 13 and 14), ωB97M-V is off by a mean of 11 kJ/mol (3.7%), and passes the marks that were set beforehand.", "check_of_the_search": "Of 139 random reactions that were searched again, with 2.5 times the effort and other random starts, 0 of 263 species and 2 of 32 saddles came out over 4 kJ/mol lower. The largest fall in a barrier was 41 kJ/mol (13%). The reaction enthalpies moved by a mean of 0.1 kJ/mol (0.04%). That leaves out 1 whose repeat hadn't ended.", "products_less_reactants": {"enthalpy_at_298_K_kJ_per_mol": {"ωB97M-V": 30.7, "PBE0-D3(BJ)": 39.1, "r²SCAN-D4": 49.2, "ωB97M(2)": 37.1, "CCSD(T)": 31.7}, "agreement": "The 5 values agree on its sign. They span 18 kJ/mol, or 60% of ωB97M-V's.", "its_parts_kJ_per_mol": {"ωB97M-V electronic energy": 25.2, "spin–orbit shift": 0.0, "PBE0-D3(BJ) zero-point energy": 3.9, "heating to 298 K": 1.7}, "PBE0-D3(BJ)_entropy_at_298_K_J_per_mol_K": 124, "ωB97M-V_Gibbs_energy_at_1_bar_kJ_per_mol": {"298 K": -6, "500 K": -32, "700 K": -57}, "D3(BJ)_dispersion's_part_of_PBE0's_value_kJ_per_mol": 6.9}, "barrier": {"path": "One step, in the reactant's spin, in which a hydrogen moves from the centre to the ligand, which leaves. No other mechanism was searched, and one may be faster.", "search": "It's the lowest found in 40 tries with the learned potential OrbMol-v2, refined in PBE0-D3(BJ). It was followed downhill to both sides in PBE0-D3(BJ) too.", "check_against_measurements": "This reaction counts as unchecked, as the check had too few cases like it. A check on 9 measured activation energies (of β-hydride elimination from alkyls of B, Al and Ga, and of the decay of SiH4, Si2H6 and GeH4) missed its marks, as only 5 gave a saddle in PBE0. With ωB97M-V added for such saddles, 9 of the same cases give one, and ωB97M-V is off by a mean of 10 kJ/mol (6.3%), and most on Si2H6, whose saddle lies under its products. Its changes between like molecules are 83% off, and too few are clear for a verdict.", "from_the_separate_reactants_to_the_saddle_without_tunnelling": {"enthalpy_at_298_K_kJ_per_mol": {"ωB97M-V": 231.4, "PBE0-D3(BJ)": 208.1, "r²SCAN-D4": 190.1, "ωB97M(2)": 229.2, "CCSD(T)": 212.8}, "agreement": "The 5 values agree on its sign. They span 41 kJ/mol, or 18% of ωB97M-V's.", "its_parts_kJ_per_mol": {"ωB97M-V electronic energy": 241.4, "spin–orbit shift": 0.0, "PBE0-D3(BJ) zero-point energy": -8.0, "heating to 298 K": -2.0}, "PBE0-D3(BJ)_entropy_at_298_K_J_per_mol_K": -9, "ωB97M-V_Gibbs_energy_at_1_bar_kJ_per_mol": {"298 K": 234, "500 K": 235, "700 K": 236}, "D3(BJ)_dispersion's_part_of_PBE0's_value_kJ_per_mol": -1.0}, "saddle_in_PBE0-D3(BJ)": {"imaginary_wavenumber_cm⁻¹": 763, "breaking": [{"bond": "Ga–H", "length_Å": 1.552, "order": 0.8}, {"bond": "Ga–C", "length_Å": 2.434, "order": 0.63}], "forming": [{"bond": "C–H", "length_Å": 1.983, "order": 0.13}], "moving_hydrogen's_intrinsic_charge_e": -0.06, "centre's_intrinsic_charge_e": 0.2, "atoms_Å": "Ga 0.000 0.000 0.000; H 0.618 -0.373 1.374; H -1.495 -0.128 -0.424; C -0.413 2.056 1.218; C -0.627 0.964 2.145; C 0.211 0.881 3.385; H 0.250 2.843 1.581; H 0.275 1.765 0.235; H -1.312 2.462 0.760; H -1.641 0.590 2.221; H 1.269 1.049 3.167; H -0.094 1.638 4.118; H 0.125 -0.093 3.868"}}, "rates": {"method": "Transition-state theory for this one path, with no tunnelling or recrossing. It's capped where the step or its reverse would outrun the collisions of hard spheres 5 Å across. It's the forward rate alone, in the high-pressure limit, so a small molecule at a reactor's pressure can be far slower, and a surface far faster. The rates aren't checked against measurements, and an error of 10 kJ/mol changes one 8-fold at 300 °C. The methods share their entropies, whose error can be tenfold too, and isn't in the spread.", "200 °C": {"log10_of_the_rate_per_s": {"ωB97M-V": -12.9, "PBE0-D3(BJ)": -10.4, "r²SCAN-D4": -8.4, "ωB97M(2)": -12.7, "CCSD(T)": -10.9}, "spread_across_methods_in_powers_of_ten": 4.6, "in_ωB97M-V": {"set_by": "the saddle", "ΔH_kJ_per_mol": 230, "log10_of_the_prefactor_of_exp(−ΔH/RT)_per_s": 12.5}}, "300 °C": {"log10_of_the_rate_per_s": {"ωB97M-V": -8.4, "PBE0-D3(BJ)": -6.3, "r²SCAN-D4": -4.6, "ωB97M(2)": -8.2, "CCSD(T)": -6.7}, "spread_across_methods_in_powers_of_ten": 3.8, "in_ωB97M-V": {"set_by": "the saddle", "ΔH_kJ_per_mol": 230, "log10_of_the_prefactor_of_exp(−ΔH/RT)_per_s": 12.6}}, "400 °C": {"log10_of_the_rate_per_s": {"ωB97M-V": -5.2, "PBE0-D3(BJ)": -3.4, "r²SCAN-D4": -2.0, "ωB97M(2)": -5.0, "CCSD(T)": -3.7}, "spread_across_methods_in_powers_of_ten": 3.2, "in_ωB97M-V": {"set_by": "the saddle", "ΔH_kJ_per_mol": 229, "log10_of_the_prefactor_of_exp(−ΔH/RT)_per_s": 12.6}}}, "species": [{"species": "GaH2(iPr)", "name": "dihydrido(isopropyl)gallium", "formula": "C3H9Ga", "spin": "singlet", "starts_relaxed": {"by the learned potential": 24, "by DFT, until clearly higher": 2}, "in_PBE0-D3(BJ)": {"bonds_to_the_centre": [{"ligand": "H", "count": 2, "distances_Å": {"Ga–H": 1.562}, "bond_order": 0.94, "relaxed_force_constant_N_per_m": 218, "ligand's_intrinsic_charge_e": -0.16}, {"ligand": "iPr", "count": 1, "distances_Å": {"Ga–C": 1.974}, "bond_order": 0.87, "relaxed_force_constant_N_per_m": 217, "ligand's_intrinsic_charge_e": -0.26}], "angles_degrees": {"C–Ga–H": [120], "H–Ga–H": [119]}, "centre's_charge_e": {"intrinsic": 0.59, "Bader": 1.2}, "dipole_moment_D": 0.77, "highest_filled_level_eV": -7.18, "orbital_gap_eV": 5.72, "zero_point_energy_kJ_per_mol": 277.1, "entropy_at_298_K_J_per_mol_K": 344, "strongest_harmonic_infrared_bands_[cm⁻¹,km/mol]": [[613, 96], [760, 192], [1946, 457], [3020, 94], [3081, 63]], "atoms_Å": "Ga 0.000 0.000 0.000; H -1.403 0.116 0.678; H 0.085 -0.270 -1.537; C 2.857 -0.447 0.442; C 1.644 0.231 1.068; C 1.458 -0.175 2.526; H 2.747 -1.535 0.437; H 3.017 -0.133 -0.591; H 3.770 -0.222 1.004; H 1.810 1.318 1.040; H 0.612 0.334 2.992; H 2.351 0.055 3.117; H 1.283 -1.251 2.622"}}, {"species": "GaH", "name": "gallium monohydride", "formula": "HGa", "spin": "singlet", "spins_tried": ["singlet", "triplet"], "starts_relaxed": {"by the learned potential": 14, "by DFT, until clearly higher": 2}, "in_PBE0-D3(BJ)": {"bonds_to_the_centre": [{"ligand": "H", "count": 1, "distances_Å": {"Ga–H": 1.674}, "bond_order": 0.96, "relaxed_force_constant_N_per_m": 145, "ligand's_intrinsic_charge_e": -0.2}], "centre's_charge_e": {"intrinsic": 0.2, "Bader": 0.51}, "dipole_moment_D": 0.47, "highest_filled_level_eV": -5.97, "orbital_gap_eV": 4.27, "zero_point_energy_kJ_per_mol": 9.4, "entropy_at_298_K_J_per_mol_K": 200, "strongest_harmonic_infrared_bands_[cm⁻¹,km/mol]": [[1572, 852]], "atoms_Å": "Ga 0.000 0.000 0.000; H -1.279 0.527 0.943"}}, {"species": "C3H8", "name": "propane", "formula": "C3H8", "smiles": "CCC", "spin": "singlet"}], "run_times": ["search over shapes, conformers and spins, with the learned potential OrbMol-v2, 3 runs (2 to 13 atoms): 13 to 44 s each on 4 vCPUs (AMD EPYC).", "PBE0-D3(BJ) relaxations and vibrations, in the DFT code, 3 runs (2 to 13 atoms): 12 to 163 s each on 4 vCPUs (AMD EPYC).", "single points in four functionals, with PBE0's charges and bond orders, in the DFT code, 4 runs (2 to 13 atoms): 22 to 115 s each on 4 vCPUs (AMD EPYC).", "CCSD(T) in a triple-zeta basis, and MP2 in a quadruple-zeta one, in the DFT code, 2 runs (13 atoms): 33 to 41 s each on 16 vCPUs (AMD EPYC).", "CCSD(T) in a triple-zeta basis, and MP2 in a quadruple-zeta one, in the DFT code (2 atoms): 5 s on 4 vCPUs (AMD EPYC).", "CCSD(T) in a triple-zeta basis, and MP2 in a quadruple-zeta one, in the DFT code (11 atoms): 12 s on 8 vCPUs (AMD EPYC).", "search for the saddle point, with the learned potential OrbMol-v2 (13 atoms): 300 s on 4 vCPUs (AMD EPYC).", "PBE0-D3(BJ) saddle search and vibrations, in the DFT code (13 atoms): 291 s on 4 vCPUs (AMD EPYC)."]}